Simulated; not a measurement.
{"formula": "YRuCuGe2", "space_group": "I-4m2", "property": "relaxed structure and formation energy", "method": {"name": "r²SCAN", "program": "dft", "known_error": "On alloys and other crystals with few anions or none in our tests, it missed measured formation enthalpies by 0.05 eV per atom and volumes by 1.5% on average. Its competing phases and elements may have used any of our builds. Put on one zero, their energies agreed within 0.13 meV per atom in nine of ten, but about one magnetic run in fifty ended in another state."}, "notes": ["A learned potential took the relaxation's first steps, and DFT finished it. No distortion of lower symmetry was looked for, except any that an order of spins or orbitals brings, so the crystal may be unstable against one.", "The hull is built from a list of measured and predicted phases of these elements, in the same method. Most of those were relaxed by a learned potential and then loosely by DFT, which in a few left the potential's cell as it was.", "In our tests the cohesive energies of 22 transition metals missed by 0.4 eV per atom on average, and a compound carries its elements' errors in proportion.", "The states at the Fermi level are averaged over about 0.1 eV.", "The formation energy is relative to hcp Y (ferromagnetic in r²SCAN, unlike the real metal; the moments lower that metal by about 40 meV per Y atom), hcp Ru, fcc Cu and diamond Ge.", "Our list of phases has no other structure of this formula, so none was compared.", "The calculation leaves out spin–orbit coupling, which is strong on Ru, and can change or remove the moments, and with them the order and any gap."], "caution": "Some of these results are doubtful; see the notes after them.", "structure": {"cell": {"a": 4.049, "c": 10.446}, "sites": [["Y", "2a", 0, 0, 0], ["Ru", "2c", 0, 0.5, 0.25], ["Cu", "2d", 0, 0.5, 0.75], ["Ge", "4e", 0, 0, 0.3796]], "relaxed_in": "r²SCAN", "before_relaxation": {"source": "a calculated one from the Alexandria database", "space_group": "I-4m2", "cell": {"a": 4.085, "c": 10.504}, "sites": [["Y", "2a", 0, 0, 0], ["Ru", "2c", 0, 0.5, 0.25], ["Cu", "2d", 0, 0.5, 0.75], ["Ge", "4e", 0, 0, 0.3798]]}}, "values": {"formation_energy_eV_per_atom": -0.533, "energy_above_hull_meV_per_atom": 95, "cohesive_energy_eV_per_atom": 4.95, "band_gap_eV": 0.0, "states_at_fermi_level_per_eV_per_atom": 0.5, "unenhanced_sommerfeld_coefficient_mJ_per_K2_per_mol_of_atoms": 1.17, "density_g_per_cm3": 7.73, "volume_Å3_per_atom": 17.12, "magnetic_order": "antiferromagnetic", "kind_of_order_is_decided_in_this_method": false, "net_moment_μB_per_formula_unit": 0.0, "dimensions_of_bonding": 3, "is_polar": false, "nearest_neighbours_Å": {"Cu–Ge": 2.44, "Ru–Ge": 2.44, "Y–Ge": 3.13}, "neighbours": {"Y": "8 Ge at 3.13 Å, 4 Ru at 3.30 Å and 4 Cu at 3.30 Å", "Ru": "4 Ge at 2.44 Å, 4 Cu at 2.86 Å and 4 Y at 3.30 Å", "Cu": "4 Ge at 2.44 Å, 4 Ru at 2.86 Å and 4 Y at 3.30 Å", "Ge": "2 Ru at 2.44 Å, 2 Cu at 2.44 Å, 1 Ge at 2.52 Å and 4 Y at 3.13 Å"}, "lowest_mixture_of_other_formulas": [{"formula": "YCu2Ge2", "space_group": "I4/mmm", "share_of_atoms": 0.5, "formation_energy_eV_per_atom": -0.552, "structure_is_from": "the Materials Project"}, {"formula": "YRu2Ge2", "space_group": "I4/mmm", "share_of_atoms": 0.5, "formation_energy_eV_per_atom": -0.705, "structure_is_from": "the Materials Project"}], "energy_above_that_mixture_meV_per_atom": 95}, "notes_on_the_results": {"notes": ["The magnetic order is undecided, since the lowest states are too close to rank with confidence. Only some starts reach its moments, and DFT often gives such a metal moments that the real one lacks, so this one's may not be real."]}, "run_times": {"relaxation_and_ground_state": ["The learned potential PET-MAD, first guess at the structure, which DFT may not use (5 atoms): 17 s on 4 vCPUs (AMD EPYC).", "r²SCAN single point, 11 runs: from 7 s (5 atoms, 400 k-points, light settings) to 38 s (10 atoms, 200 k-points, spin-polarised, light settings) on 4 vCPUs, summing to 3.2 min.", "r²SCAN single point, 2 runs (10 atoms, spin-polarised): 26 s (288 k-points, light settings) and 52 s (576 k-points) on 16 vCPUs (Intel Xeon).", "r²SCAN relaxation, 3 runs (5 atoms): from 21 s (512 k-points, spin-polarised, 5 steps) to 39 s (972 k-points, 4 steps) on 4 vCPUs, summing to 81 s.", "r²SCAN relaxation, 2 runs (5 steps): 17 s (5 atoms, 1,152 k-points) and 89 s (10 atoms, 576 k-points, spin-polarised) on 16 vCPUs (Intel Xeon).", "r²SCAN single point with band energies (10 atoms, 576 k-points, bands at 207 k-points, spin-polarised): 82 s on 16 vCPUs (Intel Xeon).", "Together these used 90 vCPU-minutes."]}}